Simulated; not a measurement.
{"formula": "Ca5(BO3)3F", "space_group": "Cm", "property": "point defect", "of": {"defect": "Be on B's site", "site": ["B", "4b", 0.4194, 0.304, 0.0495]}, "method": {"name": "HSE06 supercell at one k-point, with the atoms held where r²SCAN left them after a search in PBEsol, and corrected for its size", "program": "VASP 6.6.1, with our DFT code for the band gap and the permittivities, and pydefect 0.10.1 for the correction"}, "notes": ["Only the nearest neighbours are listed, so longer bonds may be left out.", "The remaining notes are on the crystal's structure and ground state.", "The gap in r²SCAN is typically 20 to 30% too narrow, by our tests."], "caution": "Some of these results are doubtful; see the notes after them.", "structure": {"cell": {"a": 8.122, "b": 16.041, "c": 3.534, "beta": 100.77}, "sites": [["Ca", "2a", 0, 0, 0], ["Ca", "4b", 0.112, 0.3824, 0.2933], ["Ca", "4b", 0.235, 0.1783, 0.6357], ["B", "2a", 0.3542, 0, 0.6758], ["B", "4b", 0.4194, 0.304, 0.0495], ["O", "2a", 0.1822, 0, 0.5869], ["O", "4b", 0.0569, 0.1453, 0.06], ["O", "4b", 0.2639, 0.3272, 0.8476], ["O", "4b", 0.4321, 0.2282, 0.2368], ["O", "4b", 0.4413, 0.0742, 0.7212], ["F", "2a", 0.7952, 0, 0.3928]], "relaxed_in": "r²SCAN", "starting_structure": "a measured one from the Crystallography Open Database"}, "values": {"host_band_gap_eV": 6.04, "stable_charges": [0, -1], "transition_levels": [{"charges": "0/-1", "above_valence_band_eV": 1.24, "below_conduction_band_eV": 4.8}]}, "ground_state": {"method": "r²SCAN", "program": "our DFT code", "energy_above_hull_meV_per_atom": 4, "magnetic_order": "none"}, "notes_on_the_results": {"notes": ["Charges from +1 to −1 were calculated, in a supercell of 72 atoms whose images lie 9.7 Å apart. There, at one mean-value k-point, away from Γ, VASP relaxed eight defect structures with PBEsol, and then, with r²SCAN, the best at each charge that the defect held. A relaxation stops, often at its first step in the second functional, once it is predicted to gain under 4 meV more in the first or 8 meV in the second, and that gain is counted. One that runs out of steps may have up to 50 meV left. The size correction (after Kumagai and Oba) uses a static permittivity of 7.2 to 14.9 by axis. Of two sites it is on the one that is lowest at a charge of −1, by 0.03 eV in PBEsol. Its other charges were started only there, and on another site its levels may differ.", "VASP then ran HSE06 on two of the defect's structures and on the perfect cell, with the atoms held. Those are the states that were stable in r²SCAN or might become so, and the hybrid hasn't tested any other charge. The valence-band top is the perfect cell's highest level, moved by r²SCAN's step from its k-point to the true top, and the gap of 6.0 eV is HSE06's by our DFT code.", "As the Fermi level rises through the gap, the defect's charge goes from 0 to −1. (0/−1) lies 1.24 eV above the valence-band top and 4.80 eV below the conduction-band bottom. No positive state was found to be stable in the gap.", "Counting from the valence-band top, the study from r²SCAN's energies, in the same gap, has (0/−1) at 1.30 eV.", "At a charge of −1, it has 3 O at 1.53 Å, where B had 3 O at 1.38 Å. At a charge of 0, with one unpaired electron and 93% of the atoms' spin on two O, it has 3 O at 1.47 to 1.54 Å, where B had 3 O at 1.38 Å.", "HSE06 often makes so wide a gap too narrow, by a few tenths of an eV or, in the widest, by over 2 eV, so levels may lie further from one edge or both than is given, and one just inside the true gap may be missed."], "on_the_method": {"known_error": "Only two deep acceptors' levels were checked, which were 0.06 and 0.13 eV deeper than measured."}}, "run_times": {"this_property": ["Our DFT code, r²SCAN single point (18 atoms, 48 k-points): 20 s on 4 vCPUs (Intel Xeon).", "Our DFT code, HSE06 single point with band energies (18 atoms, 24 k-points, bands at 1 k-point): 33 s on 16 vCPUs (AMD EPYC).", "Our DFT code, r²SCAN single point with band energies (18 atoms, 81 k-points, bands at 4 k-points): 35 s on 4 vCPUs (Intel Xeon).", "Our DFT code, r²SCAN DFPT Γ-point phonons, permittivity and Born charges with their ground state (18 atoms, 48 k-points, further k-points of its own for the field's response): 5 s on one H100 GPU.", "pydefect, finite-size charge corrections, 9 runs: 2 s each on 4 vCPUs, summing to 18 s.", "Its runs, timed or not, include those on the perfect crystal, and the semilocal search for the defect's structures."]}}